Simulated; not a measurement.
{"formula": "BaSrO2", "space_group": "P4/mmm", "property": "infrared spectrum", "method": {"name": "r²SCAN, from the harmonic vibrations at Γ and the Born charges", "program": "dft", "known_error": "In our tests of r²SCAN on 200 measured infrared and Raman lines of 41 crystals, half of the frequencies were within 1.6% and nine in ten within 7%, soft ones worst, but no intensity was compared with a measurement."}, "notes": ["Only a few kinds of bond are examined in naming a mode's motion, so it may also stretch others.", "The lines are at their harmonic, transverse frequencies, and a negative one is imaginary. Stability away from Γ wasn't calculated. Intensities are areas, averaged over directions and for a mole of the formula as it's written. A relative one has the largest as 100. Brackets give the direction of the field that is absorbed. Only the main shares of the kinetic energy are given.", "The remaining notes are on the crystal's structure and ground state.", "The gap in r²SCAN is typically 20 to 30% too narrow, by our tests."], "caution": "Some of these results are doubtful; see the notes after them.", "structure": {"cell": {"a": 3.8, "c": 5.368}, "sites": [["Ba", "1a", 0, 0, 0], ["Sr", "1d", 0.5, 0.5, 0.5], ["O", "1b", 0, 0, 0.5], ["O", "1c", 0.5, 0.5, 0]], "relaxed_in": "r²SCAN", "starting_structure": "a calculated one from the Materials Project"}, "values": {"infrared_active_lines": 6, "strongest_line_cm-1": 78, "its_intensity_km_per_mol": 891, "total_intensity_km_per_mol": 2777, "highest_polar_longitudinal_frequency_cm-1": 450, "lines": [{"frequency_cm-1": -27, "symmetry": "A2u (∥ c)", "relative_intensity": 58, "raman_active": false, "kinetic_energy": "O 81%, Sr 19%", "motion": "stretches Sr–O"}, {"frequency_cm-1": 78, "symmetry": "Eu (⊥ c)", "relative_intensity": 100, "raman_active": false, "kinetic_energy": "O 91%", "motion": "stretches Sr–O"}, {"frequency_cm-1": 102, "symmetry": "Eu (⊥ c)", "relative_intensity": 9, "raman_active": false, "kinetic_energy": "Sr 65%, Ba 33%"}, {"frequency_cm-1": 166, "symmetry": "A2u (∥ c)", "relative_intensity": 8, "raman_active": false, "kinetic_energy": "Ba 46%, Sr 43%"}, {"frequency_cm-1": 220, "symmetry": "Eu (⊥ c)", "relative_intensity": 99, "raman_active": false, "kinetic_energy": "O 94%", "motion": "stretches Ba–O"}, {"frequency_cm-1": 286, "symmetry": "A2u (∥ c)", "relative_intensity": 37, "raman_active": false, "kinetic_energy": "O 95%", "motion": "stretches Ba–O"}]}, "ground_state": {"method": "r²SCAN", "program": "dft", "energy_above_hull_meV_per_atom": 52, "magnetic_order": "none"}, "notes_on_the_results": {"notes": ["By symmetry, the optical modes are 3A2u + 3Eu, seen in infrared spectra alone.", "The second strongest line, at 220 cm⁻¹, is 99% as strong as the strongest, so a small error could make them change places.", "The Born charges, as means over directions and each element's atoms, are 2.70 for Ba, 2.43 for Sr and −2.56 for O.", "The lowest vibration at Γ, at 27i cm⁻¹, is too near zero to tell whether the crystal would distort.", "The remaining notes are on the crystal's structure and ground state.", "Another structure of this formula, one from the Materials Project in space group R-3m, lies 29 meV per atom below the crystal."]}, "run_times": {"this_property": ["r²SCAN DFPT Γ-point phonons, permittivity and Born charges with their ground state (4 atoms, 245 k-points, further k-points of its own for the field's response): 24 s on 4 vCPUs (AMD EPYC)."]}}